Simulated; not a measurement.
{"material": "amorphous Hf₅₁Al₃₆Zr₁₃ oxide", "family": "amorphous high-κ oxides", "design": {"base": "Hf", "second": "Al", "second_percent": 36, "third": "Zr", "third_percent": 13, "fourth": null, "fourth_percent": 0, "nitrogen": 0}, "nominal_atomic_percent": {"Al": 12.77, "Hf": 18.09, "O": 64.54, "Zr": 4.61}, "method": "One cell of this glass, which learned potentials quenched from the melt and DFT then relaxed. One cell's values scatter about the glass's. Springs kept the hot anions from pairing. So fast a quench leaves more disorder than a real glass has, and the composition may really crystallise or unmix. VASP then calculated the cells in r²SCAN+rVV10 at one k-point, without spin. A learned potential proposes how the ions follow a strain or a field, and directions in which it slides are pinned. That can leave one cell's modulus a fifth too high. The moduli are Voigt's averages, an upper bound. Neighbours are counted within 1.32 times the cation's usual distance to its three nearest anions, and their means are over the cations. The mean bond length averages each kind of bond's median. The formation energy is from the elements' crystals and molecules, with no correction. The electrons' responses are plain r²SCAN's. The spectrum is of independent electrons on a finer mesh, with the empty bands raised by HSE06's shift. Tauc's line is fitted where α is 30,000 to 200,000 per cm, and no gap is given where it ends well below the cells' lowest transitions. The index is at 633 nm, from ε∞ in a finite field, with that spectrum's dispersion.", "check_against_measurements": {"summary": "Against measurements on dense films and bulk glasses of oxides and oxynitrides, this method's mean error, and its root-mean-square error in a change, were: density 1% low and 5% (45 cases); Young's modulus 18% low and 21% (29 cases); index 1% high and 3% (34 cases); dielectric constant κ 3% low and 37% (76 cases); Tauc gap 13% low and 23% (31 cases, and 1 with no value). Over amorphous materials of all sorts, they were 1% high and 2% for 50 bond lengths, and 1% high and 13% for 53 coordination numbers. No formation energy or thermal conductivity was compared.", "properties": {"density": {"bar": "met", "least_change_taken_as_resolved": "12%"}, "Young's modulus": {"bar": "missed, with an error in a change of 21% (23% among films), against a bar of 11% and 64% for predicting no change", "least_change_taken_as_resolved": "26%"}, "refractive index": {"bar": "missed, with an error in a change of 4.1% among films, against a bar of 3.5% and 19% for predicting no change", "least_change_taken_as_resolved": "7%"}, "dielectric constant κ": {"bar": "missed, with an error in a change of 37% (45% among films), against a bar of 15% and 90% for predicting no change", "least_change_taken_as_resolved": "57%"}, "Tauc gap": {"bar": "missed, with an error in a change of 23%, against a bar of 9% and 39% for predicting no change", "least_change_taken_as_resolved": "26%"}, "mean bond length": {"bar": "missed, with an error in a change of 2.7% among films, against a bar of 2% and 22% for predicting no change", "least_change_taken_as_resolved": "4%"}, "mean coordination number": {"bar": "missed, with an error in a change of 13% (15% among films), against a bar of 10% and 69% for predicting no change", "least_change_taken_as_resolved": "17%"}}}, "atoms_in_the_cell": {"Al": 14, "Hf": 18, "O": 65, "Zr": 4}, "density_g_per_cm3": 7.042, "youngs_modulus_gpa": 146.353, "mean_coordination": 5.778, "mean_bond_length_angstrom": 2.024, "formation_energy_ev_per_atom": -3.508, "static_dielectric_constant": 17.752, "refractive_index": 1.98, "tauc_gap_ev": 5.461, "bulk_modulus_gpa": 129.662, "shear_modulus_gpa": 55.78, "electronic_dielectric_constant": 3.82, "hse06_gap_between_levels_at_gamma_ev": 5.503, "failures": [], "structure_from_the_learned_potential": {"cubic_cell_side_angstrom": 10.573, "positions_angstrom": {"Al": [[7.586, 2.552, 4.303], [2.138, 10.419, 2.849], [10.397, 3.381, 0.606], [2.254, 3.413, 5.716], [2.916, 6.717, 9.889], [5.309, 4.604, 10.408], [6.933, 7.854, 0.535], [2.588, 9.318, 8.122], [6.182, 4.158, 2.707], [3.238, 4.484, 2.844], [8.079, 5.422, 8.809], [8.884, 2.464, 7.195], [4.223, 9.314, 5.222], [2.945, 3.439, 10.504]], "Hf": [[7.409, 0.341, 9.434], [0.702, 0.921, 9.233], [5.649, 3.772, 7.568], [4.642, 1.703, 4.802], [9.79, 8.594, 9.882], [5.734, 7.433, 8.074], [9.42, 8.065, 6.199], [9.028, 5.859, 1.347], [3.978, 1.383, 8.337], [2.478, 6.486, 7.04], [1.455, 10.565, 5.656], [10.476, 2.665, 3.909], [1.201, 7.666, 1.797], [0.446, 4.552, 8.572], [9.543, 0.351, 1.803], [4.295, 9.405, 0.375], [7.964, 5.166, 5.731], [6.742, 8.374, 3.602]], "O": [[7.927, 9.21, 0.004], [0.08, 9.378, 1.203], [3.878, 10.081, 9.062], [8.002, 9.878, 2.687], [1.535, 6.24, 8.885], [2.7, 8.965, 6.317], [5.465, 7.738, 10.112], [4.455, 3.302, 9.368], [6.567, 1.862, 5.581], [4.513, 5.795, 7.181], [4.698, 8.018, 3.989], [7.645, 4.241, 3.714], [7.694, 3.741, 7.629], [5.983, 1.661, 8.273], [3.716, 5.331, 10.486], [1.612, 8.806, 3.396], [10.32, 9.766, 5.732], [5.811, 9.01, 1.738], [5.232, 8.244, 6.34], [9.403, 6.322, 5.076], [7.533, 7.097, 2.046], [3.892, 2.703, 6.636], [9.021, 3.076, 5.495], [2.866, 6.033, 5.1], [8.237, 0.856, 7.418], [1.111, 9.406, 9.148], [2.08, 5.875, 2.606], [0.079, 1.668, 0.543], [8.071, 6.69, 10.159], [9.288, 4.422, 10.203], [6.623, 9.436, 8.211], [2.488, 1.855, 9.691], [5.726, 10.373, 4.188], [2.783, 7.932, 0.545], [4.841, 5.147, 3.246], [1.261, 4.012, 10.384], [1.143, 1.986, 5.501], [0.686, 0.891, 3.107], [5.975, 2.334, 3.137], [6.231, 5.183, 9.031], [10.485, 6.914, 0.333], [4.618, 0.258, 6.389], [0.807, 7.198, 6.181], [10.098, 3.949, 2.224], [1.872, 4.45, 7.123], [3.464, 3.344, 1.563], [7.766, 9.026, 5.365], [6.88, 6.623, 4.623], [5.668, 0.406, 0.134], [7.936, 1.239, 0.826], [0.905, 4.261, 4.66], [9.509, 5.34, 7.664], [3.287, 3.224, 4.243], [5.981, 4.429, 5.696], [10.204, 6.763, 2.777], [8.787, 1.654, 3.377], [9.345, 8.162, 8.078], [6.512, 4.439, 1.053], [7.366, 6.498, 7.274], [3.128, 0.191, 4.339], [9.469, 0.096, 9.505], [3.444, 7.697, 8.46], [2.023, 0.521, 7.544], [3.222, 10.519, 1.547], [10.395, 2.517, 8.172]], "Zr": [[4.942, 6.219, 5.062], [6.461, 0.497, 2.012], [6.72, 10.452, 6.402], [0.83, 6.192, 4.361]]}}, "structure_relaxed_by_dft": {"cubic_cell_side_angstrom": 10.561, "positions_angstrom": {"Al": [[7.576, 2.546, 4.293], [2.14, 10.419, 2.841], [10.38, 3.38, 0.603], [2.243, 3.409, 5.711], [2.903, 6.703, 9.879], [5.311, 4.61, 10.384], [6.931, 7.836, 0.544], [2.581, 9.309, 8.112], [6.173, 4.157, 2.7], [3.227, 4.486, 2.845], [8.076, 5.412, 8.797], [8.873, 2.454, 7.186], [4.224, 9.303, 5.211], [2.94, 3.439, 10.495]], "Hf": [[7.397, 0.342, 9.432], [0.695, 0.915, 9.218], [5.643, 3.758, 7.55], [4.631, 1.708, 4.8], [9.779, 8.577, 9.883], [5.736, 7.426, 8.066], [9.405, 8.05, 6.199], [9.03, 5.845, 1.349], [3.965, 1.382, 8.332], [2.48, 6.488, 7.034], [1.458, 10.532, 5.638], [10.47, 2.659, 3.908], [1.2, 7.676, 1.805], [0.445, 4.546, 8.563], [9.524, 0.355, 1.791], [4.294, 9.369, 0.364], [7.957, 5.153, 5.713], [6.741, 8.365, 3.599]], "O": [[7.918, 9.198, 0.015], [0.095, 9.371, 1.202], [3.866, 10.07, 9.055], [7.99, 9.871, 2.685], [1.528, 6.238, 8.868], [2.703, 8.945, 6.309], [5.462, 7.707, 10.111], [4.461, 3.291, 9.362], [6.564, 1.858, 5.574], [4.512, 5.789, 7.169], [4.692, 8.011, 3.972], [7.634, 4.236, 3.707], [7.692, 3.735, 7.625], [5.975, 1.646, 8.254], [3.705, 5.312, 10.461], [1.601, 8.82, 3.425], [10.3, 9.761, 5.747], [5.812, 8.991, 1.732], [5.223, 8.222, 6.321], [9.393, 6.318, 5.063], [7.541, 7.087, 2.051], [3.884, 2.696, 6.629], [9.009, 3.065, 5.486], [2.86, 6.014, 5.095], [8.229, 0.849, 7.424], [1.108, 9.387, 9.142], [2.077, 5.877, 2.604], [0.072, 1.672, 0.537], [8.075, 6.686, 10.147], [9.274, 4.418, 10.179], [6.603, 9.419, 8.208], [2.475, 1.863, 9.679], [5.716, 10.361, 4.185], [2.78, 7.917, 0.545], [4.835, 5.147, 3.233], [1.256, 4.015, 10.375], [1.147, 1.973, 5.491], [0.689, 0.898, 3.086], [5.961, 2.341, 3.141], [6.231, 5.187, 9.009], [10.496, 6.899, 0.334], [4.614, 0.254, 6.382], [0.803, 7.202, 6.18], [10.075, 3.96, 2.216], [1.872, 4.442, 7.116], [3.44, 3.33, 1.574], [7.757, 9.017, 5.358], [6.873, 6.611, 4.614], [5.654, 0.395, 0.129], [7.909, 1.241, 0.823], [0.898, 4.255, 4.658], [9.502, 5.35, 7.652], [3.287, 3.236, 4.246], [5.975, 4.413, 5.684], [10.198, 6.759, 2.772], [8.778, 1.662, 3.359], [9.313, 8.183, 8.075], [6.51, 4.44, 1.046], [7.363, 6.499, 7.246], [3.133, 0.206, 4.33], [9.456, 0.096, 9.518], [3.445, 7.69, 8.46], [2.017, 0.509, 7.531], [3.242, 10.494, 1.553], [10.381, 2.513, 8.157]], "Zr": [[4.935, 6.216, 5.055], [6.433, 0.492, 2.012], [6.707, 10.437, 6.4], [0.829, 6.193, 4.361]]}}, "run_times": ["melt and quench on the learned potential PET-MAD-S 1.6 (with VASP's single points, to correct its pressure), 6 runs (99 to 101 atoms): 4,683 to 7,571 s each on 4 vCPUs (AMD EPYC).", "r²SCAN+rVV10 relaxation in VASP, 6 runs (99 to 101 atoms): 208 to 364 s each on 16 vCPUs (AMD EPYC, Intel Xeon).", "r²SCAN response to a field in VASP, 4 runs (99 to 101 atoms): 1,119 to 1,596 s each on 16 vCPUs (AMD EPYC).", "r²SCAN+rVV10 force constants in VASP, 4 runs (99 to 101 atoms): 543 to 737 s each on 16 vCPUs (AMD EPYC).", "r²SCAN+rVV10 elastic constants in VASP, 6 runs (99 to 101 atoms): 665 to 1,148 s each on 16 vCPUs (AMD EPYC, Intel Xeon).", "HSE06 levels in VASP, 4 runs (99 to 101 atoms): 170 to 368 s each on 16 vCPUs (AMD EPYC, Intel Xeon).", "r²SCAN optical spectrum in VASP, 4 runs (99 to 101 atoms): 454 to 748 s each on 16 vCPUs (AMD EPYC)."]}